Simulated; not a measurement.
{"formula": "Mg2Cr3O8", "space_group": "P-1", "property": "magnetocrystalline anisotropy and orbital moments", "method": {"name": "r²SCAN with spin–orbit coupling, in the projected form, by second variation, without the spins' canting", "program": "dft", "known_error": "Our tests hardly cover such a crystal, and so don't give its error. r²SCAN has no unique form for spins that can tilt. On 60 random magnets with small cells, in the DFT code but with older PAW data and coarser k-meshes, the spin–orbit part in its multicollinear form, which we trust less, differed from the projected form's by a median of 21%, and had the other sign for 6."}, "notes": ["These values belong to the calculated collinear order, which may well not be the real one, and another order would have others.", "The anisotropy field is 2K/M, the magnetic hardness is √(K/μ₀M²), and the bound on the energy product is for a coercivity as large as that field.", "An element's sites are numbered as they come in the structure.", "The remaining notes are on the crystal's structure and ground state.", "r²SCAN+U can choose the wrong magnetic order, or give one to a crystal that really has none.", "With a U, an order of the d orbitals can distort a crystal far more than it really does."], "caution": "Some of these results are doubtful; see the notes after them.", "structure": {"cell": {"a": 4.902, "b": 5.647, "c": 5.796, "alpha": 111.83, "beta": 91.23, "gamma": 113.61}, "sites": [["Mg", "2i", 0.1871, 0.4284, 0.6692], ["Cr", "1a", 0, 0, 0], ["Cr", "2i", 0.4986, 0.978, 0.2538], ["O", "2i", 0.076, 0.7985, 0.1584], ["O", "2i", 0.0869, 0.7681, 0.6884], ["O", "2i", 0.4409, 0.2204, 0.0841], ["O", "2i", 0.4586, 0.2205, 0.5828]], "relaxed_in": "r²SCAN+U (U = 1 eV on Cr)", "starting_structure": "a calculated one from the Alexandria database"}, "values": {"anisotropy_constant_MJ_per_m3": 0.41, "anisotropy_energy_meV_per_magnetic_atom": 0.11, "easy_axis": "[−0.44 1 −0.82]", "hard_axis": "[0.28 0.97 1]", "direction_is_clear_of_the_known_error": null, "anisotropy_field_T": 2.0, "magnetic_hardness_parameter": 1.38, "bound_on_the_energy_product_kJ_per_m3": 54, "spin_magnetisation_T": 0.52, "orbital_moments_μB": {"spins along [−0.44 1 −0.82]": {"Cr1": -0.037, "Cr2": -0.035, "O4": 0.004, "O1": 0.002}, "spins along [1 0.39 −0.07]": {"Cr1": -0.015, "Cr2": -0.031, "O4": -0.002, "O1": 0.002}}}, "ground_state": {"method": "r²SCAN+U", "program": "dft", "energy_above_hull_meV_per_atom": 88, "magnetic_order": "ferromagnetic", "kind_of_order_is_decided_in_this_method": false}, "notes_on_the_results": {"notes": ["These values may be far off, even in sign, since it is an insulator whose Cr has 2 of one spin's d orbitals, and none of the other's, over 80% full.", "Spin–orbit coupling is added to the collinear state by second variation. In r²SCAN the spin moments within atomic spheres are Cr1 1.79, Cr2 1.61, O3 0.05, O4 −0.06, O1 −0.10 μB. This calculation leaves out the U, so its moments and gap differ from the ground state's. Without spin–orbit coupling, and on a rough k-mesh, the gap is about 0.4 eV.", "The easiest direction comes out as [−0.44 1 −0.82]. Spins along [1 0.39 −0.07] cost 0.115 meV per magnetic atom more, and along [0.28 0.97 1], the hardest, 0.206. The barrier between the first two is K = 0.41 MJ/m³. In our tests on insulators semilocal functionals have missed by as much as this K, so which direction is easiest is in some doubt.", "In meV per magnetic atom, the energy along [1 0.39 −0.07] less that along [−0.44 1 −0.82] is made of +0.118 from spin–orbit coupling in second variation and −0.003 from the dipolar fields between the atoms (without a sample's shape). Half the change in each element's spin–orbit energy is Mg +0.000, Cr +0.103, O +0.014. That splits what two elements cause together equally between them, and would add up to the first part if second order were exact.", "Orbital moments are means over a site's atoms, projected on orthogonalised (Löwdin) atomic orbitals, in second variation, and positive where parallel to the atom's spin.", "The dipolar part is summed over the spin density of the run without spin–orbit coupling. It leaves out each atom's field on itself, taking an atom to be all the points that lie nearest to it. With touching spheres as the atoms, it would be −0.005 meV per magnetic atom, in place of −0.003.", "In its projected form, r²SCAN sees the spin density only along the direction that is being tested, so a tilt of the spins away from that direction has no exchange field. Symmetry lets the spins cant when they lie along some of these directions. The projected form leaves out the energy of that canting, which can exceed the whole anisotropy, and reverse its sign. Second variation in the multicollinear form, which includes canting but can also give an ion a false anisotropy, above all one of spin ½, would make the whole energy along [1 0.39 −0.07] less that along [−0.44 1 −0.82] +0.058 meV per magnetic atom, in place of +0.115.", "The finest k-mesh has 1,200 points, with a smearing of 0.05 eV. The directions are compared by their free energies at that smearing. The PAW data and the cutoff, of 594 eV, are the defaults of the DFT code.", "The anisotropy is for 0 K, and includes the dipolar energy. We haven't tested the orbital moments against measurements. The anisotropy belongs to the distorted crystal, and can be quite different in space group C2/m, with which the relaxation began.", "The remaining notes are on the crystal's structure and ground state.", "The crystal's relaxation began in space group C2/m with 13 atoms in the primitive cell, and didn't keep that symmetry.", "Another structure of this formula, one from the Materials Project in space group P6_3mc, lies 16 meV per atom below the crystal.", "The magnetic order is undecided, since the lowest states are too close to rank with confidence.", "The gap depends on the order: in r²SCAN+U and on the same k-points, another state, with opposed spins and no net moment, has a gap that is 0.19 eV wider.", "In our tests on oxides of tetravalent or pentavalent Cr, so narrow a gap in r²SCAN with a U was typically a quarter of HSE06's. So it may be several times too narrow, though the only one that we could set against measurement was too wide."]}, "run_times": {"this_property": ["r²SCAN single point (13 atoms, 150 k-points, spin-polarised): 31 s on 4 vCPUs (Intel Xeon).", "NumPy and SciPy, dipolar sum over the spin density: 6 s on 4 vCPUs (Intel Xeon).", "r²SCAN single point with force-theorem magnetic anisotropy, continued from the converged state, 2 runs (13 atoms, 150 k-points, 1,200-point k-mesh for the non-self-consistent bands, spin-polarised): 6.4 to 12 min each on 4 vCPUs (Intel Xeon).", "Together these used 74 vCPU-minutes."]}}